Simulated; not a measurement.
{"material": "amorphous SiO₂/largely crystalline HfO₂ with an oxide layer of 75% Li and 25% Y", "family": "dipole layers between amorphous silica and largely crystalline hafnia", "design": {"dopant": "Y", "codopant": "Li", "share": 75}, "added_cations_1e14_per_cm2": {"Li": 5.44, "Y": 1.81}, "method": "Learned potentials made this structure. NEP89 quenched the two films, and PET-MAD relaxed them, and then, with every mass set to 25 u, melted the middle of the stack at 5000 K, held it at 3200 K for 4.5 ps, cooled it to 1400 K in 9 ps and then to 100 K, and relaxed it. r²SCAN at 500 eV (PAW, Γ point, dipole correction) then relaxed it for up to 12 steps, towards 0.12 eV/Å. Atoms tagged 0 stayed where the potentials put them, and those tagged 2 moved as one body. The undoped stacks' and crystalline oxides' values were calculated beforehand in the DFT code, with the same PAW files. A threshold shift is the vacuum step of a blank, which is the same stack with a layer of HfO₂, less this stack's.", "check_against_measurements": "This method missed its check: for six elements, differences between mean shifts were 0.32 V off, where 0.25 was allowed and predicting no change gives 0.44. That supports a large change's direction, and not its size. The other quantities are unchecked. No measured shift was compared for Li. Measured with Y alone, in other stacks: −0.14 V for 0.1 nm of its oxide, and −0.22 V for 0.7 nm (Zheng et al., IEEE Transactions on Electron Devices, 2022).", "limits": "There is no silicon channel, gate metal or fixed charge, and the layer was put at the interface by hand. The potentials have no explicit long-range electrostatics. PET-MAD's energies favour large dipoles more than r²SCAN's do, so it probably exaggerates differences between layers. The slab's free faces can set its gap. The melt's height is fixed by an assumed volume for each oxide, which the added thickness mostly repeats.", "note": "This is one small glass. Its step scatters from glass to glass by 0.6 to 1.2 V, depending on the layer, so only the mean of many is a prediction. A state's shares are as the DFT code divides it among the atoms, and another division would give other shares.", "zero_of_the_shifts": "The blank only adds HfO₂ to HfO₂, which should shift nothing, yet its vacuum step lies 0.26 ± 0.05 V from that of the stack with no layer, for an unknown cause. So the zero of these shifts is unsure by about that much, and those from the blank were mostly more negative than the measured ones.", "threshold_shift_of_all_cells_V": {"mean": -0.751, "standard_error": 0.082, "cells": 127, "mean_from_the_stack_with_no_layer": -0.49}, "r2SCAN": {"vacuum_step_hafnia_less_silica_eV": -0.271, "slab_gap_eV": 3.989, "highest_filled_state_shares": {"O": 0.96, "Si": 0.01, "Hf": 0.03, "Li": 0.0, "Y": 0.01}, "lowest_empty_state_shares": {"O": 0.46, "Si": 0.03, "Hf": 0.48, "Li": 0.02, "Y": 0.02}, "threshold_shift_V": -1.19, "largest_force_left_eV_per_angstrom": 0.084, "dopants": {"Li": {"effective_coordination_number": 3.41, "oxygen_bond_angstrom": 1.986, "share_of_its_oxygens_on_Si": 0.57, "share_of_its_oxygens_on_Hf": 0.57}, "Y": {"effective_coordination_number": 4.34, "oxygen_bond_angstrom": 2.22, "share_of_its_oxygens_on_Si": 0.44, "share_of_its_oxygens_on_Hf": 0.67}}, "Si_O_Si_bridges": 42, "oxygens_on_one_Si": 12, "O_O_bonds": 0}, "structure_from_the_learned_potentials": {"cell_angstrom": [10.5, 10.5, 28.0], "elements": "O Si O O O O O O O O O O O Si Si Si O O Si Si O O O O Si Si O Si Si O Si O Si O O O O Si O Si Si O O O Si O O O O O Si O O O O O O O Si O Si O Si O O Si Si Si Si O O O Hf O O Hf Hf O O O O O O O O O O O O Hf O O O Hf O Hf O O O O O O Hf O Hf O O Hf Hf Hf O O Hf O O O Hf Hf O O O O Hf O Hf Hf O Hf O Hf O Hf O O Hf Hf O O O Hf O O O Hf O O Li Li O O Y Y O Li Li Li Li O", "tags": "01100111000100001100110111110001100100111000001010010110000111100011001111121122222111212221111211212221112211212222112211212122112221122211121211111111111111", "positions_angstrom": [[9.02, 7.674, 6.229], [10.436, 9.448, 13.992], [3.39, 6.97, 10.998], [6.569, 7.898, 8.839], [5.704, 0.952, 7.88], [1.385, 9.464, 14.752], [4.999, 6.119, 13.155], [2.542, 1.888, 9.687], [7.184, 9.766, 6.291], [5.627, 4.313, 5.663], [6.888, 3.154, 7.547], [1.427, 3.712, 11.604], [9.786, 10.264, 6.188], [10.114, 6.482, 6.567], [3.222, 9.884, 6.509], [6.782, 3.162, 5.919], [9.651, 8.068, 14.351], [3.96, 9.208, 14.615], [4.653, 4.762, 6.928], [9.652, 3.538, 6.203], [5.748, 6.077, 10.577], [0.963, 6.187, 10.725], [3.261, 10.345, 8.061], [5.724, 2.654, 9.926], [4.891, 6.813, 11.739], [2.425, 6.182, 9.957], [1.866, 9.833, 10.312], [8.626, 7.824, 15.632], [9.175, 4.836, 8.825], [6.327, 1.685, 5.429], [5.993, 0.391, 6.356], [7.233, 9.794, 10.607], [1.097, 10.409, 11.724], [0.166, 2.249, 6.062], [3.303, 5.57, 6.504], [10.082, 5.172, 12.868], [5.41, 5.811, 7.894], [2.508, 6.942, 6.921], [5.229, 8.442, 11.759], [5.259, 2.11, 11.386], [7.865, 8.651, 9.605], [2.224, 7.022, 8.513], [3.272, 8.268, 6.428], [9.987, 6.098, 8.159], [8.67, 9.215, 6.719], [1.891, 0.118, 5.888], [8.822, 7.722, 10.467], [4.352, 3.371, 7.765], [4.975, 0.474, 11.246], [10.084, 5.055, 5.756], [0.534, 0.724, 6.591], [9.748, 4.382, 10.259], [1.067, 7.062, 6.209], [0.283, 1.206, 11.593], [6.339, 2.417, 12.474], [8.748, 9.251, 8.341], [8.274, 3.358, 5.347], [9.363, 3.619, 7.786], [5.638, 2.512, 8.353], [3.82, 2.878, 11.68], [6.068, 9.843, 11.734], [2.526, 10.363, 12.627], [0.25, 4.83, 11.452], [4.597, 10.316, 5.789], [0.81, 0.624, 8.22], [6.348, 6.304, 9.094], [2.625, 3.225, 10.611], [2.721, 10.262, 14.262], [2.168, 0.381, 9.11], [7.698, 5.417, 9.089], [0.283, 9.122, 12.384], [2.873, 4.623, 9.74], [2.084, 5.351, 18.241], [5.096, 6.382, 16.35], [7.09, 8.697, 18.995], [2.022, 0.741, 22.22], [3.781, 2.342, 16.456], [2.308, 8.692, 17.174], [3.77, 7.14, 22.652], [3.77, 9.947, 22.592], [7.269, 9.949, 22.6], [7.272, 1.89, 22.651], [3.771, 4.698, 22.598], [0.259, 9.255, 18.983], [9.391, 1.165, 17.561], [5.674, 3.268, 16.925], [9.011, 4.744, 20.644], [3.92, 6.038, 18.702], [9.02, 7.466, 20.836], [9.02, 0.744, 22.222], [5.519, 9.992, 20.639], [7.491, 3.397, 19.014], [3.011, 1.231, 14.791], [5.288, 10.289, 18.517], [7.212, 1.026, 15.527], [2.021, 5.992, 22.225], [7.163, 5.962, 18.398], [5.238, 8.759, 16.999], [9.01, 9.993, 20.638], [4.944, 0.656, 16.591], [7.269, 4.7, 22.606], [5.52, 4.744, 20.643], [5.522, 0.743, 22.224], [0.156, 6.114, 18.344], [7.456, 2.286, 17.26], [3.944, 8.786, 19.106], [3.771, 1.888, 22.65], [0.272, 3.329, 21.124], [0.396, 2.532, 17.217], [3.493, 7.625, 16.063], [2.018, 4.74, 20.642], [7.849, 3.69, 14.406], [3.773, 8.578, 21.121], [2.022, 2.213, 20.833], [5.521, 7.465, 20.839], [2.018, 9.989, 20.637], [2.18, 10.111, 18.533], [8.958, 5.001, 18.558], [0.269, 9.948, 22.59], [0.272, 7.14, 22.65], [2.447, 3.525, 17.536], [2.22, 6.174, 16.407], [0.272, 8.577, 21.12], [3.739, 0.957, 18.84], [7.271, 3.334, 21.127], [8.846, 9.909, 18.466], [7.272, 7.142, 22.653], [3.772, 3.329, 21.124], [0.145, 3.54, 18.957], [5.951, 9.938, 15.271], [0.273, 1.889, 22.649], [9.02, 5.994, 22.227], [5.523, 2.216, 20.838], [7.108, 0.695, 18.447], [5.585, 7.139, 18.315], [5.522, 5.993, 22.228], [9.021, 2.217, 20.836], [0.27, 4.698, 22.595], [9.193, 8.597, 16.937], [9.496, 4.599, 14.847], [1.674, 1.029, 17.233], [2.021, 7.463, 20.835], [8.937, 3.775, 16.899], [7.27, 8.582, 21.124], [9.614, 0.263, 14.192], [8.694, 6.209, 15.76], [10.384, 7.456, 9.555], [3.478, 9.259, 11.329], [3.996, 3.583, 14.93], [6.553, 10.222, 13.224], [8.024, 1.571, 13.587], [5.681, 4.797, 14.913], [7.187, 8.399, 15.254], [2.947, 2.799, 13.616], [5.898, 4.371, 18.643], [9.54, 7.584, 12.187], [0.452, 7.86, 17.542], [0.417, 3.345, 15.364]]}, "structure_after_r2SCAN": {"cell_angstrom": [10.5, 10.5, 28.0], "elements": "O Si O O O O O O O O O O O Si Si Si O O Si Si O O O O Si Si O Si Si O Si O Si O O O O Si O Si Si O O O Si O O O O O Si O O O O O O O Si O Si O Si O O Si Si Si Si O O O Hf O O Hf Hf O O O O O O O O O O O O Hf O O O Hf O Hf O O O O O O Hf O Hf O O Hf Hf Hf O O Hf O O O Hf Hf O O O O Hf O Hf Hf O Hf O Hf O Hf O O Hf Hf O O O Hf O O O Hf O O Li Li O O Y Y O Li Li Li Li O", "tags": "01100111000100001100110111110001100100111000001010010110000111100011001111121122222111212221111211212221112211212222112211212122112221122211121211111111111111", "positions_angstrom": [[9.02, 7.674, 6.229], [10.492, 9.338, 13.854], [3.37, 6.986, 10.954], [6.569, 7.898, 8.839], [5.704, 0.952, 7.88], [1.441, 9.349, 14.595], [4.921, 6.162, 13.114], [2.54, 1.876, 9.695], [7.184, 9.766, 6.291], [5.627, 4.313, 5.663], [6.888, 3.154, 7.547], [1.412, 3.708, 11.594], [9.786, 10.264, 6.188], [10.114, 6.482, 6.567], [3.222, 9.884, 6.509], [6.782, 3.162, 5.919], [9.722, 7.941, 14.175], [4.031, 9.149, 14.44], [4.653, 4.762, 6.928], [9.652, 3.538, 6.203], [5.729, 6.061, 10.562], [0.951, 6.186, 10.672], [3.261, 10.345, 8.061], [5.767, 2.668, 9.919], [4.869, 6.835, 11.695], [2.416, 6.171, 9.93], [1.846, 9.774, 10.233], [8.705, 7.763, 15.472], [9.175, 4.836, 8.825], [6.327, 1.685, 5.429], [5.993, 0.391, 6.356], [7.207, 9.86, 10.478], [1.096, 10.362, 11.642], [0.166, 2.249, 6.062], [3.303, 5.57, 6.504], [10.073, 5.259, 12.774], [5.41, 5.811, 7.894], [2.508, 6.942, 6.921], [5.222, 8.46, 11.637], [5.256, 2.15, 11.384], [7.856, 8.657, 9.588], [2.224, 7.022, 8.513], [3.272, 8.268, 6.428], [9.987, 6.098, 8.159], [8.67, 9.215, 6.719], [1.891, 0.118, 5.888], [8.778, 7.724, 10.476], [4.352, 3.371, 7.765], [4.96, 0.521, 11.195], [10.084, 5.055, 5.756], [0.534, 0.724, 6.591], [9.746, 4.347, 10.241], [1.067, 7.062, 6.209], [0.258, 1.15, 11.5], [6.323, 2.446, 12.493], [8.748, 9.251, 8.341], [8.274, 3.358, 5.347], [9.363, 3.619, 7.786], [5.638, 2.512, 8.353], [3.841, 2.936, 11.634], [6.046, 9.869, 11.603], [2.534, 10.314, 12.504], [0.259, 4.84, 11.398], [4.597, 10.316, 5.789], [0.81, 0.624, 8.22], [6.348, 6.304, 9.094], [2.627, 3.224, 10.61], [2.77, 10.185, 14.134], [2.168, 0.381, 9.11], [7.698, 5.417, 9.089], [0.308, 9.044, 12.24], [2.841, 4.614, 9.71], [2.115, 5.407, 18.038], [5.237, 6.306, 16.152], [7.205, 8.796, 18.722], [2.146, 0.881, 21.931], [3.809, 2.211, 16.348], [2.425, 8.71, 16.929], [3.895, 7.28, 22.363], [3.895, 10.087, 22.304], [7.394, 10.089, 22.311], [7.397, 2.03, 22.362], [3.895, 4.838, 22.309], [0.393, 9.35, 18.694], [9.573, 1.232, 17.326], [5.822, 3.231, 16.655], [9.135, 4.884, 20.355], [3.88, 6.327, 18.34], [9.144, 7.606, 20.548], [9.144, 0.884, 21.934], [5.644, 10.132, 20.35], [7.649, 3.481, 18.706], [2.998, 1.158, 14.671], [5.442, 10.375, 18.227], [7.366, 0.931, 15.335], [2.146, 6.132, 21.936], [7.282, 6.04, 18.177], [5.411, 8.742, 16.775], [9.134, 10.133, 20.35], [5.07, 0.61, 16.289], [7.393, 4.84, 22.317], [5.644, 4.884, 20.354], [5.646, 0.883, 21.935], [0.254, 6.25, 18.121], [7.634, 2.329, 16.963], [4.048, 8.966, 18.834], [3.895, 2.028, 22.361], [0.396, 3.469, 20.836], [0.557, 2.621, 16.988], [3.592, 7.504, 15.908], [2.143, 4.88, 20.353], [8.016, 3.587, 14.293], [3.897, 8.718, 20.833], [2.146, 2.353, 20.544], [5.645, 7.605, 20.55], [2.143, 10.129, 20.348], [2.312, 10.146, 18.251], [9.075, 5.11, 18.268], [0.393, 10.088, 22.301], [0.396, 7.28, 22.361], [2.54, 3.572, 17.374], [2.23, 6.147, 16.134], [0.396, 8.717, 20.832], [3.902, 1.116, 18.45], [7.395, 3.474, 20.838], [8.977, 9.998, 18.193], [7.397, 7.282, 22.364], [3.896, 3.469, 20.835], [0.295, 3.693, 18.695], [6.066, 9.854, 15.049], [0.397, 2.029, 22.36], [9.144, 6.134, 21.939], [5.648, 2.356, 20.55], [7.258, 0.784, 18.18], [5.718, 7.204, 18.101], [5.646, 6.133, 21.939], [9.145, 2.357, 20.547], [0.394, 4.838, 22.307], [9.275, 8.658, 16.688], [9.601, 4.586, 14.718], [1.818, 1.097, 16.977], [2.145, 7.603, 20.546], [9.171, 3.785, 16.665], [7.395, 8.722, 20.836], [9.677, 0.154, 14.06], [8.854, 6.17, 15.748], [10.378, 7.531, 9.606], [3.414, 9.138, 11.244], [3.889, 3.544, 14.864], [6.634, 10.203, 13.055], [8.137, 1.51, 13.404], [5.624, 4.642, 14.747], [7.272, 8.267, 14.997], [2.315, 2.94, 13.951], [6.079, 4.388, 18.269], [9.514, 7.454, 12.194], [0.571, 7.956, 17.27], [0.616, 3.346, 15.062]]}, "run_times": ["melt and quench of 2 cells with the learned potential PET-MAD, 64 runs (158 atoms): 1,985 to 5,179 s each on 4 vCPUs (AMD EPYC, Intel Xeon).", "r²SCAN relaxation, 127 runs (158 atoms): 90 to 595 s each on 16 vCPUs (AMD EPYC, Intel Xeon).", "HSE06 single point, 4 runs (158 atoms): 403 to 1,016 s each on 16 vCPUs (AMD EPYC, Intel Xeon)."]}